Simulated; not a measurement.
{"formula": "Pt5Zn2Ga", "space_group": "Pbam", "property": "optical response and colour of a metal", "method": {"name": "r²SCAN", "program": "dft", "known_error": "In our tests on 21 metals, its reflectance near 633 nm missed the measured one by 4 percentage points in the median, but by 19 to 28 in copper, TiN and AuAl₂, and in an earlier test by 38 in VN."}, "notes": ["The spectrum is that of independent particles, without local fields or spin–orbit coupling. The free electrons' damping isn't calculated, but taken as 0.1 eV. The transitions between bands are smeared by 0.1 eV, and their lifetimes, which would smooth peaks and dips, are left out.", "A reflectance is a flat surface's at normal incidence, and the colour is that of its mirror reflection in daylight. They and ε are means over polarisations. The film is free-standing and has that mean ε, and the sunlight is AM1.5G. The sphere is far smaller than the wavelength, and a value for a range is a mean over photon energy.", "The lowest plasmon is taken as the first energy at which ε₁ rises through zero with an ε₂ under 2, or under 5 if that zero is sharp."], "values": {"unscreened_plasma_energy_of_free_electrons_eV": 3.87, "least_unscreened_plasma_energy_over_polarisations_eV": 3.54, "polarisation_of_plasmon_and_onset": "along b", "lowest_plasmon_eV": null, "interband_onset_eV": null, "reflectance_percent": {"450 nm": 60, "550 nm": 66, "633 nm": 70, "650 nm": 70}, "permittivity_at_633_nm": {"ε1": -14, "ε2": 29}, "interband_ε2": {"0.5 eV": 63, "0.75 eV": 44, "1 eV": 39, "1.25 eV": 38, "1.5 eV": 49, "2 eV": 27, "3 eV": 11, "5 eV": 7.0}, "plasmonic_quality_−ε1/ε2_at_633_nm": 0.49, "colour_CIELAB": {"L*": 85, "a*": 0, "b*": 5, "C*": 5}, "sunlight_absorbed_by_an_opaque_piece_percent": 35, "daylight_through_a_10_nm_film_percent": 18, "width_of_hyperbolic_range_eV": 0.0, "absorption_of_a_small_sphere_in_water_um2_per_um3": {"400 to 700 nm": 15, "700 to 1350 nm": 3.0}, "mean_interband_ε2_from_800_to_2500_nm": 44}, "structure": {"cell": {"a": 5.456, "b": 10.687, "c": 4.004}, "sites": [["Pt", "2a", 0, 0, 0], ["Pt", "4g", 0.0634, 0.2615, 0], ["Pt", "4h", 0.2004, 0.6081, 0.5], ["Zn", "4h", 0.1833, 0.86, 0.5], ["Ga", "2c", 0, 0.5, 0]], "relaxed_in": "r²SCAN", "starting_structure": "a calculated one from the Alexandria database"}, "ground_state": {"method": "r²SCAN", "program": "dft", "energy_above_hull_meV_per_atom": 0, "magnetic_order": "none"}, "notes_on_the_results": {"notes": ["The free electrons' plasma energy is 3.87 eV (3.5 along a, 4.3 along b and 3.7 along c). The plasmon is given for light polarised along b, where the crystal conducts best. That polarisation's ε₁ first rises through zero at 0.80 eV, but with an ε₂ of 49 that is too damped to count as a plasmon. That polarisation has no plasmon up to 24 eV.", "Up to 8 eV, the mean ε₂ of the transitions between bands has a local peak of 51 at 1.6 eV. For light polarised along b, the ε₂ of the transitions between bands is already over 1 at 0.3 eV, the lowest energy that is looked at, so no onset is given.", "At 633 nm, depending on the polarisation, it reflects 68% along a, 73% along b and 68% along c, a contrast of 5 points.", "The absorption of a small sphere of it in water has no strong, clear peak between 0.5 and 5 eV, but rises to 56 μm² per μm³ by 5 eV. The sphere's plasmon needs ε₁ near −3.5 and a small ε₂.", "From 7.72 eV to 8 eV, the highest that is looked at, ε₁ is negative for one polarisation and positive for another, and that is the widest of several such stretches. But to count as hyperbolic it has to be larger in size than ε₂ in both, and no such range is 0.05 eV wide. Within that stretch it comes nearest at 7.92 eV, where ε is 0.02 + 6.1i along a, −0.10 + 5.7i along b and 0.21 + 6.0i along c."]}, "run_times": {"this_property": ["r²SCAN single point with independent-particle optics (16 atoms, 240 k-points, 120-point k-mesh for the optics, 252 bands, k·p interpolation between the k-points): 4.5 min on 4 vCPUs (Intel Xeon)."]}}